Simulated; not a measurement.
{"formula": "Ir2AlB2", "space_group": "I4/mmm", "property": "optical response and colour of a metal", "method": {"name": "r²SCAN", "program": "dft", "known_error": "In our tests on 21 metals, its reflectance near 633 nm missed the measured one by 4 percentage points in the median, but by 19 to 28 in copper, TiN and AuAl₂, and in an earlier test by 38 in VN."}, "notes": ["The spectrum is that of independent particles, without local fields or spin–orbit coupling. The free electrons' damping isn't calculated, but taken as 0.1 eV. The transitions between bands are smeared by 0.1 eV, and their lifetimes, which would smooth peaks and dips, are left out.", "A reflectance is a flat surface's at normal incidence, and the colour is that of its mirror reflection in daylight. They and ε are means over polarisations. The film is free-standing and has that mean ε, and the sunlight is AM1.5G. The sphere is far smaller than the wavelength, and a value for a range is a mean over photon energy. The dip is the lowest clear local minimum from 390 to 750 nm, and its place is only rough.", "The lowest plasmon is taken as the first energy at which ε₁ rises through zero with an ε₂ under 2, or under 5 if that zero is sharp. The strongest peak of energy loss can lie far higher. Over 8 eV ε₁ often grazes zero, so the plasmon can be many eV wide, and another zero could have counted. Its energy hasn't been tested against measurement."], "values": {"unscreened_plasma_energy_of_free_electrons_eV": 5.64, "least_unscreened_plasma_energy_over_polarisations_eV": 3.06, "polarisation_of_plasmon_and_onset": "across c", "lowest_plasmon_eV": 23.28, "interband_onset_eV": null, "reflectance_percent": {"450 nm": 39, "550 nm": 30, "633 nm": 33, "650 nm": 35}, "permittivity_at_633_nm": {"ε1": 5.6, "ε2": 4.3}, "dip_in_reflectance": {"wavelength_nm": 580, "reflectance_percent": 30}, "interband_ε2": {"0.5 eV": 12, "0.75 eV": 9.0, "1 eV": 9.2, "1.25 eV": 6.1, "1.5 eV": 4.9, "2 eV": 4.0, "3 eV": 12, "5 eV": 11}, "colour_CIELAB": {"L*": 63, "a*": 5, "b*": -10, "C*": 11}, "sunlight_absorbed_by_an_opaque_piece_percent": 50, "daylight_through_a_10_nm_film_percent": 54, "width_of_hyperbolic_range_eV": 0.57, "absorption_of_a_small_sphere_in_water_um2_per_um3": {"400 to 700 nm": 13, "700 to 1350 nm": 8.3}, "mean_interband_ε2_from_800_to_2500_nm": 7.9}, "structure": {"cell": {"a": 3.05, "c": 12.134}, "sites": [["Ir", "4e", 0, 0, 0.3767], ["Al", "2a", 0, 0, 0], ["B", "4d", 0, 0.5, 0.25]], "relaxed_in": "r²SCAN", "starting_structure": "a calculated one from the Alexandria database"}, "ground_state": {"method": "r²SCAN", "program": "dft", "energy_above_hull_meV_per_atom": 57, "magnetic_order": "none"}, "notes_on_the_results": {"notes": ["The free electrons' plasma energy is 5.64 eV (6.6 across c and 3.1 along c). The plasmon is given for light polarised across c, where the crystal conducts best. That polarisation's ε₁ first rises through zero at 1.95 eV, but with an ε₂ of 5.4 that is too damped to count as a plasmon. The lowest zero that is sharp, or has little loss, is the plasmon at 23.28 eV.", "Up to 8 eV, the mean ε₂ of the transitions between bands has local peaks of 15 at 3.6 eV and 10 at 6.8 eV. For light polarised across c, the ε₂ of the transitions between bands is already over 1 at 0.3 eV, the lowest energy that is looked at, so no onset is given. A clear window, in which it stays under 1 just above the plasmon, is looked for only where the plasmon lies under 5 eV.", "At 633 nm, depending on the polarisation, it reflects 31% across c and 37% along c, a contrast of 5 points by the unrounded values.", "Between 0.5 and 5 eV, a small sphere of it in water absorbs with its most prominent peak at 1.80 eV, where its cross-section for each volume is 22 μm² per μm³ and ε is −2.5 + 5.7i for the polarisation that absorbs most. By 5 eV that cross-section has risen further, to 30. The sphere's plasmon needs ε₁ near −3.5 and a small ε₂.", "From 1.02 eV to 1.59 eV the crystal is hyperbolic: ε₁ is negative for one polarisation and positive for another, and in both larger in size than ε₂. The loss matters least at 1.16 eV, where ε is −22 + 12i across c and 7.2 + 3.0i along c. Its lower end is set by the positive ε₁, and just beyond it ε is 3.7 + 4.0i along c. Its upper end is set by the negative ε₁, and just beyond it ε is −6.7 + 6.8i across c."]}, "run_times": {"this_property": ["r²SCAN single point with independent-particle optics (5 atoms, 1,125 k-points, 53 bands, k·p interpolation between the k-points): 28 s on 4 vCPUs (AMD EPYC)."]}}